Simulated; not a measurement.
{"formula": "V6WMo2", "space_group": "Fmmm", "property": "plasma frequency and Fermi velocity", "method": {"name": "r²SCAN", "program": "The DFT code and BoltzTraP2 26.3.1", "known_error": "In our tests on 28 metals, its plasma frequencies missed the measured ones by 13% in the median and were mostly too high, most of all in the magnets Fe and FeSn, at 1.7 and 2.6 times the measured."}, "notes": ["BoltzTraP2 interpolated the bands from 5504 irreducible k-points. The sums over the Fermi surface are at 300 K, without spin–orbit coupling. The plasma frequency is Drude's, unscreened. All electrons are taken to have one mean free path λ, which isn't calculated. Correlations that make electrons heavier are left out."], "values": {"plasma_frequency_eV": 6.84, "rms_fermi_velocity_1e5_m_per_s": 4.96, "resistivity_times_mean_free_path_1e-16_ohm_m2": 5.63, "lowest_plasma_frequency_eV": 6.29, "highest_plasma_frequency_eV": 7.47, "resistivity_times_mean_free_path_along_best_axis_1e-16_ohm_m2": 4.74, "resistivity_times_mean_free_path_along_worst_axis_1e-16_ohm_m2": 6.99}, "structure": {"cell": {"a": 3.053, "b": 4.408, "c": 37.64}, "sites": [["V", "8i", 0, 0, 0.1104], ["V", "8i", 0, 0, 0.2235], ["V", "8i", 0, 0, 0.4426], ["W", "4a", 0, 0, 0], ["Mo", "8i", 0, 0, 0.3331]], "relaxed_in": "r²SCAN", "starting_structure": "a calculated one from the Alexandria database"}, "ground_state": {"method": "r²SCAN", "program": "dft", "energy_above_hull_meV_per_atom": 30, "magnetic_order": "none"}, "notes_on_the_results": {"notes": ["The plasma frequency is 7.47 eV along a, 6.71 along b and 6.29 along c, with a root mean square of 6.84. On their own k-mesh, these sums have 1.02 states per eV and atom at the Fermi level.", "The resistivity times λ is 4.74 × 10⁻¹⁶ Ω m² along a, 5.59 along b and 6.99 along c, with a harmonic mean of 5.63."]}, "run_times": {"this_property": ["r²SCAN single point with band energies, 13 runs (9 atoms, 432 k-points): from 11 s (bands at 127 k-points) to 40 s (bands at 1,376 k-points) on 16 vCPUs (AMD EPYC), summing to 5.2 min.", "BoltzTraP2, band interpolation and Boltzmann transport, 4 runs (9 atoms, 16 bands): from 17 s (127 irreducible k-points) to 41 s (2,082 irreducible k-points) on 4 vCPUs (AMD EPYC), summing to 1.7 min.", "BoltzTraP2, band interpolation and Boltzmann transport (9 atoms, 16 bands, 5,504 irreducible k-points): 2.2 min on 32 vCPUs (AMD EPYC).", "Together these used 2.7 vCPU-hours."]}}